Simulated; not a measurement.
{"formula": "Ca5(PO4)3F", "space_group": "P6_3/m", "property": "dielectric response", "method": {"name": "r²SCAN perturbation theory, at 0 K", "program": "dft", "known_error": "In our tests against measurements, in r²SCAN, electronic permittivities of main-group and closed-shell compounds were typically 4% too high (65 crystals), and static ones under 20 were 4% off (85, mostly measured at room temperature)."}, "notes": ["The indices and the reflectance, at normal incidence, hold well below the gap and above the vibrations, and the polarisability is by Clausius and Mossotti's relation. A single permittivity is a mean over directions, and the single index and the reflectance follow from the mean electronic permittivity. The principal indices are listed lowest first, and the birefringence is their spread.", "Tensors have x along a and y in the plane of a and b, and a Born tensor is that of the atom at its site's listed position, with a row for each direction of the field. An element's sites are numbered in the structure's order.", "The listed frequencies are harmonic, at Γ and transverse, with each degenerate set given once. Stability away from Γ wasn't calculated.", "The remaining notes are on the crystal's structure and ground state.", "The gap in r²SCAN is typically 20 to 30% too narrow, by our tests."], "structure": {"cell": {"a": 9.365, "c": 6.869}, "sites": [["Ca", "4f", "1/3", "2/3", 0.0009], ["Ca", "6h", 0.0053, 0.2478, 0.25], ["P", "6h", 0.3986, 0.3686, 0.25], ["O", "6h", 0.1576, 0.6727, 0.25], ["O", "6h", 0.5333, 0.1225, 0.25], ["O", "12i", 0.0856, 0.3415, 0.5696], ["F", "2a", 0, 0, 0.25]], "relaxed_in": "r²SCAN", "starting_structure": "a measured one from the Crystallography Open Database"}, "values": {"static_permittivity": 9.81, "electronic_permittivity": 2.76, "ionic_permittivity": 7.04, "refractive_index": 1.66, "principal_refractive_indices": [1.661, 1.661, 1.664], "birefringence": 0.002, "reflectance_below_the_gap": 0.062, "electronic_polarisability_Å3_per_formula_unit": 23.0, "static_permittivity_tensor": [[10.6, 0, 0], [0, 10.6, 0], [0, 0, 8.14]], "electronic_permittivity_tensor": [[2.76, 0, 0], [0, 2.76, 0], [0, 0, 2.77]], "born_charges_e": [{"site": "Ca1", "mean": 2.43, "tensor": [[2.37, -0.06, 0], [0.06, 2.37, 0], [0, 0, 2.54]]}, {"site": "Ca2", "mean": 2.47, "tensor": [[2.57, 0.1, 0], [0.07, 2.37, 0], [0, 0, 2.47]]}, {"site": "P", "mean": 3.28, "tensor": [[3.46, -0.22, 0], [-0.28, 3.2, 0], [0, 0, 3.19]]}, {"site": "O1", "mean": -1.79, "tensor": [[-2.49, -0.41, 0], [-0.46, -1.45, 0], [0, 0, -1.44]]}, {"site": "O2", "mean": -1.72, "tensor": [[-2.1, 0.38, 0], [0.38, -1.74, 0], [0, 0, -1.33]]}, {"site": "O3", "mean": -1.72, "tensor": [[-1.62, 0.08, 0.27], [0.12, -1.36, -0.28], [0.31, -0.27, -2.17]]}, {"site": "F", "mean": -1.28, "tensor": [[-1.54, 0.04, 0], [-0.04, -1.54, 0], [0, 0, -0.76]]}], "infrared_active_frequencies_cm-1": [89, 99, 148, 184, 189, 219, 242, 263, 272, 289, 315, 458, 468, 554, 565, 592, 959, 1025, 1034, 1087], "permittivity_that_each_adds": [0.42, 1.38, 0.01, 0.07, 1.54, 1.05, 0.08, 0.94, 0.36, 0.09, 0.4, 0.0, 0.01, 0.11, 0.04, 0.1, 0.0, 0.15, 0.27, 0.02], "other_optical_frequencies_cm-1": [32, 78, 101, 114, 135, 138, 138, 150, 157, 160, 167, 170, 171, 185, 195, 205, 209, 213, 216, 224, 229, 234, 235, 237, 237, 263, 269, 269, 275, 285, 289, 291, 301, 312, 319, 419, 425, 427, 441, 447, 476, 555, 570, 572, 580, 582, 597, 600, 606, 610, 957, 958, 961, 1027, 1038, 1043, 1046, 1048, 1059, 1068, 1081, 1134], "highest_polar_longitudinal_frequency_cm-1": 1128}, "measured": ["The measured refractive index is 1.628, for light polarised along c, in white light, with oils standardised in sodium light, by immersion in oils, on a powder (Swanson et al., NBS Monograph 25, Section 3, 1964).", "The measured refractive index is 1.633, for light polarised in the basal plane, in white light, with oils standardised in sodium light, by immersion in oils, on a powder (Swanson et al., NBS Monograph 25, Section 3, 1964).", "An index that is measured with visible or near-infrared light lies above its long-wavelength limit, and the more so the nearer the light is to the gap.", "Measured: electronic permittivity 2.66 (apatite, in the basal plane).", "Measured: electronic permittivity 2.67 (apatite, along c).", "Measured: refractive index 1.633 (fluorapatite, at 589 nm, synthetic).", "Measured: refractive index 1.634 (fluorapatite, hexagonal, at 589 nm).", "Measured: size of the birefringence 0.003 (apatite, at 589 nm).", "Measured: size of the birefringence 0.003 (fluorapatite, synthetic).", "Measured: static permittivity 7.4 (apatite, single crystal, along c).", "Measured: static permittivity 9.5 (fluorapatite, single crystal, in the basal plane, at 1 kHz, melt-grown, 5 wt% CaF2 deficient)."], "ground_state": {"method": "r²SCAN", "program": "dft", "energy_above_hull_meV_per_atom": 0, "magnetic_order": "none"}, "notes_on_the_results": {"notes": ["Of the 7.04 that the ions add to the mean permittivity, 1.54 comes from the vibration at 189 cm⁻¹ (kinetic energy 44% Ca, 44% O and 11% P), 1.38 from that at 99 cm⁻¹ (42% O and 41% Ca) and 1.05 from that at 219 cm⁻¹ (60% Ca and 30% O). The lowest vibration that adds 0.1 or more is at 89 cm⁻¹ (54% F and 42% O), and adds 0.42. The polar vibrations' mean frequency, weighted by what each adds and taken over inverse squares, is 156 cm⁻¹.", "The lowest optical vibration's kinetic energy is 65% O and 30% Ca, and the highest one's 56% O and 43% P.", "The structure's symmetry forbids piezoelectricity."]}, "run_times": {"this_property": ["r²SCAN DFPT Γ-point phonons, permittivity and Born charges with their ground state (42 atoms, 36 k-points, further k-points of its own for the field's response): 2.9 min on 16 vCPUs (AMD EPYC)."]}}